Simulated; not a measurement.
{"formula": "AgMoO2(PO4)", "space_group": "P2_1/c", "property": "surface energy and band edges", "of": {"face": "(0 0 1)", "termination": "Ag (out of AgO2), with half a plane of O at 1.36 Å, O at 1.54 Å, 2 O (out of AgO2) at 2.59 Å and AgMo2OP at 2.85 Å beneath it as cut"}, "method": {"name": "r²SCAN on a slab, with HSE06 for the band edges that are marked so", "program": "dft", "known_error": "In our tests on ten faces, ionisation energies were on average 0.4 eV off in HSE06 and 0.8 in r²SCAN, and up to 1.1 and 1.7 too low (MgO), and seven faces' affinities 0.3 and 0.4 eV off on average, and up to 0.9 and 1.2; the surface energy is untested."}, "notes": ["The band edges are the crystal's own, and leave out the face's states in the gap.", "The cut isn't flat, but goes round some atoms.", "The slab is bare and stoichiometric. A learned potential (PET-OMat) chose its cut and starting positions, from which r²SCAN relaxed it, with its middle held. A reconstruction may have been missed.", "The remaining notes are on the crystal's structure and ground state.", "r²SCAN puts Cu's and Ag's filled d levels too high, so such a compound's gap is typically 0.8 to 1.5 eV too narrow, and can close."], "caution": "Some of these results are doubtful; see the notes after them.", "structure": {"cell": {"a": 6.346, "b": 11.924, "c": 13.408, "beta": 115.66}, "sites": [["Ag", "4e", 0.0829, 0.213, 0.1255], ["Ag", "4e", 0.3725, 0.7019, 0.8587], ["Mo", "4e", 0.1438, 0.1014, 0.8851], ["Mo", "4e", 0.3759, 0.6019, 0.1311], ["P", "4e", 0.1897, 0.1129, 0.4356], ["P", "4e", 0.3663, 0.5414, 0.6233], ["O", "4e", 0.0373, 0.1644, 0.7556], ["O", "4e", 0.0626, 0.5683, 0.1208], ["O", "4e", 0.1072, 0.9613, 0.8581], ["O", "4e", 0.1492, 0.6164, 0.5959], ["O", "4e", 0.1957, 0.2374, 0.4656], ["O", "4e", 0.2741, 0.6752, 0.0078], ["O", "4e", 0.2918, 0.0704, 0.0624], ["O", "4e", 0.2955, 0.096, 0.3526], ["O", "4e", 0.3342, 0.0509, 0.5429], ["O", "4e", 0.444, 0.7037, 0.2316], ["O", "4e", 0.4765, 0.1083, 0.9174], ["O", "4e", 0.4961, 0.5248, 0.7476]], "relaxed_in": "r²SCAN", "starting_structure": "a calculated one from the Materials Project", "slab": {"atoms": 144, "thickness_A": 24.2, "surface_cell": {"a": 6.35, "b": 11.92, "gamma": 90.0}}}, "values": {"surface_energy_J_per_m2": 0.44, "ionisation_energy_eV": 6.66, "electron_affinity_eV": 4.48, "ionisation_energy_hse06_eV": 7.51, "electron_affinity_hse06_eV": 4.15, "gap_at_face_eV": 1.85, "filled_surface_states_above_valence_top_eV": 0.13, "empty_surface_states_below_conduction_bottom_eV": 0.2, "tensile_surface_stress_averaged_over_directions_N_per_m": -0.3, "outer_atoms_move_out_from_slab_middle_A": {"Ag": -0.54}}, "ground_state": {"method": "r²SCAN", "program": "dft", "energy_above_hull_meV_per_atom": 0, "magnetic_order": "none"}, "notes_on_the_results": {"notes": ["The cut breaks 7.9 Ag–O (2.36 to 2.51 Å) and 2.6 Mo–O (2.11 Å) bonds per nm², besides 7.9 Ag–O (2.77 to 3.08 Å) contacts, for the two new faces together.", "Another cut of this face, which the learned potential puts about as low or lower, wasn't calculated to the end or failed a check."]}, "run_times": {"this_property": ["The learned potential PET-OMat, first guess at the structure, which DFT may not use (72 atoms): 18 s on 4 vCPUs (AMD EPYC).", "The learned potential PET-OMat, screening and relaxations of candidate slabs, 5 runs: from 11 s (at most 128 atoms) to 33 min (at most 200 atoms, 8 faces) on 16 vCPUs (AMD EPYC), summing to 52 min.", "r²SCAN relaxation in a fixed cell, 7 runs (cell with vacuum): from 47 s (72 atoms, 6 k-points, 10 steps) to 3.8 min (144 atoms, 3 k-points, 21 steps) on 16 vCPUs (AMD EPYC), summing to 14 min.", "r²SCAN single point, 13 runs: from 18 s (72 atoms, 24 k-points) to 5.6 min (216 atoms, 8 k-points, cell with vacuum) on 16 vCPUs (AMD EPYC), summing to 18 min.", "r²SCAN single point (72 atoms, 2 k-points, cell with vacuum): 31 s on 4 vCPUs (AMD EPYC).", "r²SCAN single point (216 atoms, 36 k-points, cell with vacuum): 24 min on 32 vCPUs (Intel Xeon).", "r²SCAN single point with band energies, 5 runs: from 16 s (72 atoms, 8 k-points, bands at 1 k-point) to 3.4 min (144 atoms, 8 k-points, bands at 17 k-points, cell with vacuum) on 16 vCPUs (AMD EPYC), summing to 8.5 min.", "HSE06 single point with band energies (72 atoms, 6 k-points, bands at 1 k-point): 76 s on 32 vCPUs (AMD EPYC).", "HSE06 single point, 2 runs (72 atoms, cell with vacuum): 51 s (2 k-points) and 1.7 min (4 k-points) on 16 vCPUs (AMD EPYC).", "Together these used 39 vCPU-hours.", "These runs were for 5 cuts of its faces together."]}}